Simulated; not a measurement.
{"material": "amorphous SiO₂/largely crystalline HfO₂ with an oxide layer of 50% Ag and 50% Ba", "family": "dipole layers between amorphous silica and largely crystalline hafnia", "design": {"dopant": "Ag", "codopant": "Ba", "share": 50}, "added_cations_1e14_per_cm2": {"Ag": 3.63, "Ba": 3.63}, "method": "Learned potentials made this structure. NEP89 quenched the two films, and PET-MAD relaxed them, and then, with every mass set to 25 u, melted the middle of the stack at 5000 K, held it at 3200 K for 4.5 ps, cooled it to 1400 K in 9 ps and then to 100 K, and relaxed it. r²SCAN at 500 eV (PAW, Γ point, dipole correction) then relaxed it for up to 12 steps, towards 0.12 eV/Å. Atoms tagged 0 stayed where the potentials put them, and those tagged 2 moved as one body. The undoped stacks' and crystalline oxides' values were calculated beforehand in the DFT code, with the same PAW files. A threshold shift is the vacuum step of a blank, which is the same stack with a layer of HfO₂, less this stack's.", "check_against_measurements": "This method missed its check: for six elements, differences between mean shifts were 0.32 V off, where 0.25 was allowed and predicting no change gives 0.44. That supports a large change's direction, and not its size. The other quantities are unchecked. No measured shift was compared for Ag. No measured shift was compared for Ba.", "limits": "There is no silicon channel, gate metal or fixed charge, and the layer was put at the interface by hand. The potentials have no explicit long-range electrostatics. PET-MAD's energies favour large dipoles more than r²SCAN's do, so it probably exaggerates differences between layers. The slab's free faces can set its gap. The melt's height is fixed by an assumed volume for each oxide, which the added thickness mostly repeats.", "note": "This is one small glass. Its step scatters from glass to glass by 0.6 to 1.2 V, depending on the layer, so only the mean of many is a prediction. A state's shares are as the DFT code divides it among the atoms, and another division would give other shares.", "zero_of_the_shifts": "The blank only adds HfO₂ to HfO₂, which should shift nothing, yet its vacuum step lies 0.26 ± 0.05 V from that of the stack with no layer, for an unknown cause. So the zero of these shifts is unsure by about that much, and those from the blank were mostly more negative than the measured ones.", "threshold_shift_of_all_cells_V": {"mean": -1.157, "standard_error": 0.089, "cells": 121, "mean_from_the_stack_with_no_layer": -0.899}, "r2SCAN": {"vacuum_step_hafnia_less_silica_eV": -0.694, "slab_gap_eV": 2.929, "highest_filled_state_shares": {"O": 0.42, "Si": 0.0, "Hf": 0.04, "Ag": 0.53, "Ba": 0.0}, "lowest_empty_state_shares": {"O": 0.48, "Si": 0.0, "Hf": 0.51, "Ag": 0.01, "Ba": 0.0}, "threshold_shift_V": -0.981, "largest_force_left_eV_per_angstrom": 0.072, "dopants": {"Ag": {"effective_coordination_number": 3.17, "oxygen_bond_angstrom": 2.254, "share_of_its_oxygens_on_Si": 0.43, "share_of_its_oxygens_on_Hf": 0.64}, "Ba": {"effective_coordination_number": 5.04, "oxygen_bond_angstrom": 2.702, "share_of_its_oxygens_on_Si": 0.83, "share_of_its_oxygens_on_Hf": 0.33}}, "Si_O_Si_bridges": 41, "oxygens_on_one_Si": 14, "O_O_bonds": 0}, "structure_from_the_learned_potentials": {"cell_angstrom": [10.5, 10.5, 29.0], "elements": "O O O Si O O O Si Si Si O O O O Si O O O O O O O O O O Si Si O O O Si Si O Si O O Si O O O Si Si Si O Si O O Si O O O O O O O O Si O Si O O Si Si O Si O Si Si O Si O O O Hf O O Hf O O Hf O O O Hf O O Hf Hf Hf O O Hf Hf O O O Hf Hf O O O O O O O Hf O Hf Hf Hf O O O O O O O Hf O O Hf O O Hf O Hf O O O Hf Hf O Hf O O O O O O O O Hf Hf O Ag O Ba O Ag O Ag O Ba O Ba Ag O Ba", "tags": "10011101101011011000001010011010111000100000101001110010001011000011011122122111111212222111221121222212211112121222111122112111111121211222212111111111111111", "positions_angstrom": [[9.155, 0.08, 11.559], [8.244, 7.063, 5.07], [1.873, 1.411, 6.889], [4.189, 3.73, 12.084], [3.732, 5.092, 12.92], [2.091, 6.244, 10.127], [1.326, 9.439, 7.158], [8.254, 5.803, 11.036], [0.157, 3.045, 9.292], [7.905, 9.722, 8.365], [10.431, 2.277, 10.69], [9.821, 8.393, 6.348], [9.714, 6.462, 10.825], [1.772, 3.394, 9.173], [4.308, 3.884, 6.278], [9.939, 2.717, 17.363], [5.813, 3.784, 12.229], [9.495, 9.501, 8.695], [7.973, 9.884, 5.154], [5.726, 4.216, 5.555], [7.394, 2.097, 5.422], [3.8, 10.243, 7.383], [1.307, 0.233, 11.598], [7.485, 3.846, 7.471], [7.542, 5.693, 9.521], [7.238, 3.66, 5.858], [0.405, 1.994, 6.638], [1.988, 5.506, 15.096], [8.329, 4.309, 11.762], [1.698, 5.361, 7.625], [7.558, 0.222, 11.218], [2.68, 9.256, 8.006], [3.981, 4.06, 10.476], [2.073, 9.374, 11.17], [7.308, 1.862, 11.161], [7.784, 0.582, 7.484], [1.443, 4.853, 6.094], [3.001, 4.612, 5.584], [3.501, 2.374, 12.53], [8.394, 4.509, 5.08], [8.338, 4.94, 8.329], [3.43, 1.327, 7.278], [1.965, 6.646, 8.564], [0.536, 7.417, 8.621], [0.802, 6.548, 11.267], [4.382, 4.26, 7.882], [9.593, 4.261, 9.188], [0.031, 8.687, 7.751], [7.431, 8.528, 7.326], [2.441, 9.534, 9.583], [6.707, 10.064, 12.398], [1.067, 8.148, 11.485], [0.649, 3.451, 6.001], [0.347, 5.81, 5.291], [7.179, 9.96, 9.79], [4.195, 2.248, 6.191], [9.213, 5.822, 5.606], [9.158, 5.789, 7.233], [7.29, 3.111, 12.241], [9.852, 1.128, 5.758], [3.405, 9.242, 12.048], [0.55, 1.689, 16.852], [8.248, 0.815, 5.93], [3.086, 7.684, 7.945], [8.273, 8.459, 5.911], [10.147, 2.132, 8.034], [3.498, 5.215, 14.573], [3.435, 3.462, 9.083], [3.798, 1.894, 8.751], [10.434, 1.082, 11.784], [0.997, 5.562, 12.456], [7.246, 6.708, 11.904], [9.226, 1.077, 21.655], [5.303, 9.914, 22.355], [10.009, 5.748, 16.186], [4.029, 2.771, 23.553], [5.502, 6.234, 22.043], [9.476, 7.973, 21.183], [1.71, 2.531, 16.075], [2.946, 4.888, 19.603], [8.766, 10.046, 19.238], [8.24, 5.064, 18.515], [3.961, 3.755, 15.13], [2.922, 7.797, 23.299], [6.875, 6.022, 15.998], [1.134, 4.447, 21.86], [5.396, 2.701, 22.013], [7.856, 1.034, 23.191], [0.465, 6.443, 21.843], [6.758, 7.388, 18.13], [0.883, 9.853, 19.911], [7.784, 8.176, 19.625], [2.682, 4.45, 23.162], [3.483, 9.752, 23.748], [9.142, 4.001, 21.317], [7.227, 6.849, 21.018], [0.064, 2.645, 22.12], [2.07, 1.044, 19.778], [6.102, 8.182, 22.844], [6.951, 6.022, 23.54], [3.889, 4.354, 21.517], [6.417, 4.42, 21.636], [4.027, 1.066, 16.425], [8.816, 9.555, 23.153], [1.228, 8.392, 22.39], [8.488, 6.739, 16.99], [5.541, 3.88, 17.416], [1.314, 6.11, 16.931], [4.651, 10.114, 17.623], [8.077, 7.656, 22.714], [5.601, 2.485, 19.928], [9.225, 2.704, 23.672], [10.379, 0.402, 16.09], [1.551, 2.78, 23.725], [1.653, 6.206, 23.604], [1.206, 0.788, 22.184], [9.485, 7.594, 18.586], [6.487, 4.115, 19.18], [8.025, 2.596, 19.23], [3.246, 5.373, 17.557], [10.314, 9.884, 21.591], [3.956, 7.824, 21.641], [0.556, 2.429, 20.112], [3.653, 2.959, 16.933], [6.24, 0.091, 23.93], [5.121, 6.41, 17.134], [6.381, 9.458, 20.382], [3.649, 10.417, 19.228], [1.27, 8.077, 17.226], [10.301, 9.337, 17.735], [9.741, 3.746, 19.073], [4.97, 5.581, 19.447], [7.988, 4.348, 23.038], [4.466, 6.355, 15.159], [6.52, 0.973, 21.626], [1.943, 6.404, 20.422], [0.891, 4.918, 18.567], [6.75, 2.787, 23.521], [9.381, 6.08, 23.05], [3.906, 0.975, 21.677], [4.107, 6.062, 23.562], [7.162, 0.829, 19.58], [2.782, 1.17, 23.323], [2.954, 2.884, 18.901], [4.819, 0.679, 12.07], [7.69, 2.651, 13.735], [8.313, 0.137, 14.585], [6.444, 0.323, 17.827], [6.622, 3.649, 15.372], [1.279, 0.748, 17.973], [7.04, 6.355, 13.955], [4.37, 8.23, 17.163], [10.333, 4.146, 14.035], [8.943, 8.635, 16.347], [4.825, 7.226, 11.387], [2.85, 8.229, 19.524], [10.468, 1.575, 13.301], [2.365, 0.725, 14.161]]}, "structure_after_r2SCAN": {"cell_angstrom": [10.5, 10.5, 29.0], "elements": "O O O Si O O O Si Si Si O O O O Si O O O O O O O O O O Si Si O O O Si Si O Si O O Si O O O Si Si Si O Si O O Si O O O O O O O O Si O Si O O Si Si O Si O Si Si O Si O O O Hf O O Hf O O Hf O O O Hf O O Hf Hf Hf O O Hf Hf O O O Hf Hf O O O O O O O Hf O Hf Hf Hf O O O O O O O Hf O O Hf O O Hf O Hf O O O Hf Hf O Hf O O O O O O O O Hf Hf O Ag O Ba O Ag O Ag O Ba O Ba Ag O Ba", "tags": "10011101101011011000001010011010111000100000101001110010001011000011011122122111111212222111221121222212211112121222111122112111111121211222212111111111111111", "positions_angstrom": [[9.248, 0.079, 11.504], [8.244, 7.063, 5.07], [1.873, 1.411, 6.889], [4.283, 3.711, 12.034], [3.863, 5.103, 12.828], [2.112, 6.256, 10.12], [1.326, 9.439, 7.158], [8.301, 5.835, 11.006], [0.169, 3.055, 9.285], [7.905, 9.722, 8.365], [10.482, 2.304, 10.692], [9.821, 8.393, 6.348], [9.76, 6.489, 10.801], [1.782, 3.405, 9.144], [4.308, 3.884, 6.278], [10.234, 2.768, 17.216], [5.906, 3.739, 12.136], [9.495, 9.501, 8.695], [7.973, 9.884, 5.154], [5.726, 4.216, 5.555], [7.394, 2.097, 5.422], [3.8, 10.243, 7.383], [1.39, 0.256, 11.556], [7.485, 3.846, 7.471], [7.56, 5.724, 9.502], [7.238, 3.66, 5.858], [0.405, 1.994, 6.638], [2.253, 5.552, 15.017], [8.398, 4.339, 11.692], [1.698, 5.361, 7.625], [7.649, 0.247, 11.197], [2.68, 9.256, 8.006], [4.014, 4.063, 10.443], [2.124, 9.378, 11.156], [7.431, 1.879, 11.06], [7.784, 0.582, 7.484], [1.443, 4.853, 6.094], [3.001, 4.612, 5.584], [3.581, 2.36, 12.482], [8.394, 4.509, 5.08], [8.338, 4.94, 8.329], [3.43, 1.327, 7.278], [1.965, 6.646, 8.564], [0.536, 7.417, 8.621], [0.838, 6.573, 11.264], [4.382, 4.26, 7.882], [9.606, 4.268, 9.168], [0.031, 8.687, 7.751], [7.431, 8.528, 7.326], [2.467, 9.543, 9.571], [6.817, 10.138, 12.415], [1.094, 8.176, 11.475], [0.649, 3.451, 6.001], [0.347, 5.81, 5.291], [7.2, 9.958, 9.797], [4.195, 2.248, 6.191], [9.213, 5.822, 5.606], [9.158, 5.789, 7.233], [7.399, 3.114, 12.151], [9.852, 1.128, 5.758], [3.464, 9.223, 12.016], [0.834, 1.725, 16.72], [8.248, 0.815, 5.93], [3.086, 7.684, 7.945], [8.273, 8.459, 5.911], [10.147, 2.132, 8.034], [3.749, 5.255, 14.486], [3.44, 3.458, 9.075], [3.798, 1.894, 8.751], [10.512, 1.09, 11.763], [1.059, 5.589, 12.442], [7.286, 6.738, 11.861], [9.568, 1.114, 21.49], [5.645, 9.951, 22.191], [10.305, 5.781, 16.091], [4.371, 2.808, 23.389], [5.844, 6.272, 21.878], [9.809, 8.021, 21.02], [1.984, 2.555, 15.916], [3.262, 4.909, 19.454], [9.08, 10.09, 19.054], [8.546, 5.103, 18.387], [4.245, 3.8, 15.005], [3.264, 7.834, 23.135], [7.146, 5.986, 15.933], [1.476, 4.484, 21.696], [5.738, 2.738, 21.848], [8.198, 1.072, 23.027], [0.807, 6.48, 21.678], [7.053, 7.453, 17.988], [1.199, 9.891, 19.739], [8.104, 8.215, 19.472], [3.024, 4.487, 22.998], [3.825, 9.789, 23.584], [9.483, 4.043, 21.147], [7.563, 6.888, 20.857], [0.406, 2.682, 21.955], [2.407, 1.084, 19.63], [6.443, 8.22, 22.68], [7.293, 6.059, 23.376], [4.23, 4.391, 21.353], [6.758, 4.457, 21.472], [4.32, 1.08, 16.233], [9.158, 9.592, 22.989], [1.57, 8.429, 22.226], [8.777, 6.78, 16.852], [5.823, 3.847, 17.27], [1.602, 6.164, 16.84], [4.975, 10.154, 17.435], [8.419, 7.693, 22.55], [5.927, 2.497, 19.767], [9.567, 2.741, 23.508], [10.668, 0.434, 15.962], [1.893, 2.817, 23.561], [1.994, 6.243, 23.44], [1.548, 0.825, 22.02], [9.798, 7.623, 18.434], [6.799, 4.127, 19.009], [8.346, 2.626, 19.086], [3.54, 5.407, 17.42], [10.655, 9.922, 21.427], [4.298, 7.861, 21.477], [0.888, 2.463, 19.953], [3.929, 2.961, 16.772], [6.582, 0.128, 23.766], [5.416, 6.454, 17.027], [6.704, 9.497, 20.218], [3.991, 10.479, 19.04], [1.594, 8.138, 17.089], [10.612, 9.381, 17.598], [10.048, 3.79, 18.946], [5.304, 5.604, 19.253], [8.33, 4.385, 22.874], [4.756, 6.388, 15.014], [6.861, 1.01, 21.462], [2.293, 6.446, 20.271], [1.207, 4.949, 18.464], [7.092, 2.824, 23.357], [9.723, 6.117, 22.886], [4.248, 1.012, 21.513], [4.449, 6.1, 23.398], [7.478, 0.864, 19.413], [3.123, 1.208, 23.159], [3.268, 2.904, 18.748], [4.927, 0.68, 12.11], [7.842, 2.64, 13.621], [8.465, 0.179, 14.598], [6.767, 0.367, 17.635], [6.866, 3.599, 15.287], [1.588, 0.802, 17.83], [7.163, 6.333, 13.893], [4.685, 8.275, 16.974], [10.525, 4.116, 14.052], [9.24, 8.662, 16.205], [4.855, 7.18, 11.314], [3.192, 8.264, 19.334], [10.564, 1.554, 13.284], [2.468, 0.612, 14.113]]}, "run_times": ["melt and quench of 2 cells with the learned potential PET-MAD, 64 runs (158 atoms): 1,926 to 5,491 s each on 4 vCPUs (AMD EPYC, Intel Xeon).", "r²SCAN relaxation, 122 runs (158 atoms): 113 to 1,238 s each on 16 vCPUs (AMD EPYC, Intel Xeon).", "HSE06 single point, 3 runs (158 atoms): 436 to 869 s each on 16 vCPUs (AMD EPYC, Intel Xeon)."]}